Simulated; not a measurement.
{"material": "amorphous Ti₃₇Al₃₅Hf₂₈ oxide", "family": "amorphous high-κ oxides", "design": {"base": "Al", "second": "Ti", "second_percent": 37, "third": "Hf", "third_percent": 28, "fourth": null, "fourth_percent": 0, "nitrogen": 0}, "nominal_atomic_percent": {"Al": 12.39, "Hf": 9.91, "O": 64.6, "Ti": 13.1}, "method": "One cell of this glass, which learned potentials quenched from the melt and DFT then relaxed. One cell's values scatter about the glass's. Springs kept the hot anions from pairing. So fast a quench leaves more disorder than a real glass has, and the composition may really crystallise or unmix. VASP then calculated the cells in r²SCAN+rVV10 at one k-point, without spin. A cell counts as relaxed if no force is over 0.15 eV/Å. A learned potential proposes how the ions follow a strain or a field, and directions in which it slides are pinned. That can leave one cell's modulus a fifth too high. The moduli are Voigt's averages, an upper bound. Neighbours are counted within 1.32 times the cation's usual distance to its three nearest anions, and their means are over the cations. The mean bond length averages each kind of bond's median. The formation energy is from the elements' crystals and molecules, whose runs had their own cutoff and k-meshes, with no correction. The electrons' responses are plain r²SCAN's. The spectrum is of independent electrons on a finer mesh, with the empty bands raised by HSE06's shift. Tauc's line is fitted where α is 30,000 to 200,000 per cm, and no gap is given where it ends well below the cells' lowest transitions. The index is at 633 nm, from ε∞ in a finite field, with that spectrum's dispersion.", "check_against_measurements": {"summary": "Against measurements on dense films and bulk glasses of oxides and oxynitrides, this method's mean error, and its root-mean-square error in a change, were: density 1% low and 5% (45 cases); Young's modulus 18% low and 21% (29 cases); index 1% high and 3% (34 cases); dielectric constant κ 3% low and 37% (76 cases); Tauc gap 13% low and 23% (31 cases, and 1 with no value). Over amorphous materials of all sorts, they were 1% high and 2% for 50 bond lengths, and 1% high and 13% for 53 coordination numbers. No formation energy or thermal conductivity was compared.", "properties": {"density": {"bar": "met", "least_change_taken_as_resolved": "12%"}, "Young's modulus": {"bar": "missed, with an error in a change of 21% (23% among films), against a bar of 11% and 64% for predicting no change", "least_change_taken_as_resolved": "26%"}, "refractive index": {"bar": "missed, with an error in a change of 4.1% among films, against a bar of 3.5% and 19% for predicting no change", "least_change_taken_as_resolved": "7%"}, "dielectric constant κ": {"bar": "missed, with an error in a change of 37% (45% among films), against a bar of 15% and 90% for predicting no change", "least_change_taken_as_resolved": "57%"}, "Tauc gap": {"bar": "missed, with an error in a change of 23%, against a bar of 9% and 39% for predicting no change", "least_change_taken_as_resolved": "26%"}, "mean bond length": {"bar": "missed, with an error in a change of 2.7% among films, against a bar of 2% and 22% for predicting no change", "least_change_taken_as_resolved": "4%"}, "mean coordination number": {"bar": "missed, with an error in a change of 13% (15% among films), against a bar of 10% and 69% for predicting no change", "least_change_taken_as_resolved": "17%"}}}, "atoms_in_the_cell": {"Al": 14, "Hf": 10, "O": 67, "Ti": 13}, "density_g_per_cm3": 5.579, "youngs_modulus_gpa": 158.906, "mean_coordination": 5.676, "mean_bond_length_angstrom": 1.97, "formation_energy_ev_per_atom": -3.398, "bulk_modulus_gpa": 144.001, "shear_modulus_gpa": 60.371, "failures": [], "structure_from_the_learned_potential": {"cubic_cell_side_angstrom": 10.478, "positions_angstrom": {"Al": [[0.815, 7.386, 8.843], [3.15, 9.435, 9.266], [0.485, 0.206, 4.833], [3.051, 10.044, 3.393], [5.281, 9.674, 6.855], [7.208, 2.054, 2.892], [8.528, 7.57, 0.006], [2.264, 7.521, 2.374], [0.61, 9.364, 0.529], [4.193, 2.055, 2.177], [5.716, 4.608, 1.903], [7.349, 10.078, 9.067], [6.533, 4.928, 9.254], [5.548, 0.867, 4.755]], "Hf": [[3.114, 1.42, 6.551], [2.304, 4.294, 1.335], [5.521, 9.657, 1.105], [5.992, 3.232, 6.816], [10.334, 7.396, 5.773], [6.943, 7.06, 7.197], [8.963, 2.537, 5.538], [5.178, 7.411, 4.183], [1.669, 3.92, 8.285], [4.098, 6.505, 10.073]], "O": [[1.193, 3.244, 10.215], [1.923, 7.73, 6.073], [5.277, 6.332, 8.44], [3.035, 2.289, 8.501], [4.127, 3.896, 2.138], [5.38, 1.189, 6.592], [0.791, 5.517, 5.407], [4.203, 3.3, 5.832], [10.221, 9.02, 4.52], [3.732, 10.063, 7.684], [6.955, 0.51, 1.909], [2.725, 5.278, 7.231], [5.553, 8.27, 2.387], [8.281, 8.432, 6.178], [8.251, 1.26, 10.158], [3.244, 8.299, 3.649], [9.816, 3.59, 7.326], [7.903, 8.817, 3.469], [10.279, 7.923, 10.172], [5.738, 5.372, 0.318], [7.761, 2.131, 7.313], [9.234, 4.065, 4.196], [4.89, 7.962, 6.321], [5.858, 0.406, 9.516], [5.459, 2.033, 3.462], [5.555, 3.369, 8.791], [7.069, 4.899, 7.516], [9.507, 0.471, 5.965], [2.119, 4.448, 3.646], [1.459, 0.247, 6.334], [3.747, 0.463, 4.808], [6.545, 9.015, 7.913], [5.199, 2.277, 0.723], [7.58, 9.111, 0.08], [0.69, 6.804, 2.819], [0.394, 3.802, 2.148], [2.385, 2.185, 1.692], [8.492, 6.827, 1.575], [0.38, 5.653, 8.718], [4.171, 0.209, 2.205], [7.895, 6.508, 9.209], [5.949, 5.811, 3.158], [7.18, 3.802, 2.505], [0.309, 1.621, 8.581], [0.145, 1.978, 4.359], [1.811, 3.043, 6.368], [9.052, 1.708, 2.359], [2.606, 7.586, 8.792], [3.827, 6.041, 5.111], [1.33, 9.911, 9.322], [8.288, 3.875, 9.461], [2.927, 4.858, 9.839], [3.327, 0.568, 10.206], [8.976, 6.273, 6.835], [2.043, 8.835, 1.281], [4.432, 8.562, 10.228], [7.557, 1.27, 4.549], [1.451, 0.264, 3.337], [9.714, 9.317, 1.69], [0.098, 8.398, 7.573], [7.151, 3.734, 5.246], [8.917, 10.372, 8.341], [0.358, 0.764, 0.801], [3.083, 6.269, 1.463], [6.111, 9.689, 5.133], [6.705, 6.438, 5.286], [9.119, 6.44, 4.169]], "Ti": [[2.743, 4.5, 5.381], [9.123, 5.104, 8.178], [4.757, 1.819, 9.597], [9.284, 7.812, 2.818], [0.258, 5.109, 3.711], [1.653, 1.447, 10.099], [0.524, 1.955, 2.519], [0.084, 10.306, 7.707], [8.909, 2.247, 8.746], [8.14, 9.727, 5.006], [8.646, 0.337, 1.206], [7.541, 5.143, 4.098], [3.307, 7.007, 6.774]]}}, "structure_relaxed_by_dft": {"cubic_cell_side_angstrom": 10.471, "positions_angstrom": {"Al": [[0.819, 7.387, 8.828], [3.147, 9.422, 9.246], [0.484, 0.211, 4.839], [3.054, 10.04, 3.391], [5.272, 9.671, 6.846], [7.214, 2.054, 2.891], [8.527, 7.571, 10.466], [2.269, 7.512, 2.379], [0.615, 9.362, 0.528], [4.189, 2.063, 2.177], [5.717, 4.616, 1.908], [7.337, 10.061, 9.061], [6.507, 4.939, 9.241], [5.557, 0.869, 4.745]], "Hf": [[3.117, 1.422, 6.549], [2.3, 4.292, 1.33], [5.506, 9.665, 1.093], [5.989, 3.228, 6.82], [10.325, 7.382, 5.762], [6.929, 7.059, 7.193], [8.965, 2.535, 5.558], [5.192, 7.422, 4.174], [1.667, 3.937, 8.275], [4.089, 6.508, 10.075]], "O": [[1.181, 3.24, 10.196], [1.914, 7.728, 6.037], [5.288, 6.32, 8.451], [3.02, 2.291, 8.496], [4.128, 3.898, 2.126], [5.386, 1.182, 6.583], [0.803, 5.508, 5.395], [4.2, 3.287, 5.83], [10.21, 9.025, 4.52], [3.731, 10.077, 7.674], [6.944, 0.513, 1.908], [2.745, 5.276, 7.218], [5.546, 8.275, 2.375], [8.273, 8.421, 6.181], [8.255, 1.245, 10.15], [3.25, 8.296, 3.65], [9.814, 3.58, 7.343], [7.898, 8.798, 3.474], [10.272, 7.928, 10.157], [5.735, 5.371, 0.322], [7.749, 2.121, 7.334], [9.231, 4.066, 4.224], [4.887, 7.956, 6.322], [5.862, 0.41, 9.521], [5.46, 2.032, 3.452], [5.534, 3.38, 8.786], [7.071, 4.893, 7.51], [9.501, 0.468, 5.986], [2.12, 4.429, 3.637], [1.46, 0.259, 6.334], [3.749, 0.467, 4.801], [6.526, 9.01, 7.909], [5.188, 2.266, 0.717], [7.564, 9.101, 0.089], [0.694, 6.795, 2.823], [0.39, 3.786, 2.149], [2.382, 2.185, 1.69], [8.501, 6.817, 1.559], [0.386, 5.662, 8.683], [4.156, 0.219, 2.194], [7.899, 6.526, 9.182], [5.95, 5.815, 3.163], [7.18, 3.801, 2.511], [0.284, 1.597, 8.588], [0.116, 1.963, 4.354], [1.802, 3.052, 6.364], [9.038, 1.694, 2.361], [2.606, 7.586, 8.777], [3.83, 6.038, 5.094], [1.335, 9.898, 9.316], [8.271, 3.897, 9.467], [2.902, 4.874, 9.831], [3.325, 0.56, 10.191], [8.965, 6.253, 6.807], [2.041, 8.821, 1.287], [4.426, 8.559, 10.21], [7.557, 1.269, 4.554], [1.451, 0.268, 3.337], [9.707, 9.308, 1.688], [0.112, 8.382, 7.551], [7.145, 3.723, 5.253], [8.913, 10.293, 8.353], [0.36, 0.76, 0.795], [3.091, 6.258, 1.474], [6.1, 9.672, 5.121], [6.704, 6.433, 5.287], [9.114, 6.437, 4.165]], "Ti": [[2.744, 4.488, 5.374], [9.114, 5.111, 8.165], [4.751, 1.817, 9.583], [9.278, 7.795, 2.812], [0.266, 5.092, 3.7], [1.657, 1.449, 10.074], [0.529, 1.932, 2.515], [0.076, 10.294, 7.704], [8.891, 2.273, 8.767], [8.134, 9.714, 5.011], [8.631, 0.32, 1.213], [7.534, 5.138, 4.112], [3.299, 7.003, 6.741]]}}, "run_times": ["melt and quench on the learned potential PET-MAD-S 1.6 (with VASP's single points, to correct its pressure), 6 runs (96 to 104 atoms): 6,669 to 12,109 s each on 4 vCPUs (AMD EPYC).", "r²SCAN+rVV10 relaxation in VASP, 6 runs (96 to 104 atoms): 344 to 1,376 s each on 16 vCPUs (AMD EPYC, Intel Xeon).", "r²SCAN response to a field in VASP, 4 runs (96 to 99 atoms): 898 to 1,702 s each on 16 vCPUs (AMD EPYC, Intel Xeon).", "r²SCAN+rVV10 force constants in VASP, 4 runs (96 to 99 atoms): 617 to 1,511 s each on 16 vCPUs (AMD EPYC, Intel Xeon).", "r²SCAN+rVV10 elastic constants in VASP, 6 runs (96 to 104 atoms): 941 to 1,530 s each on 16 vCPUs (AMD EPYC).", "HSE06 levels in VASP, 4 runs (96 to 99 atoms): 139 to 751 s each on 16 vCPUs (AMD EPYC, Intel Xeon).", "r²SCAN optical spectrum in VASP, 4 runs (96 to 99 atoms): 341 to 967 s each on 16 vCPUs (AMD EPYC, Intel Xeon)."]}